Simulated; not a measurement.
{"material": "amorphous As₂Se₃", "defect": "holes trapped by the film itself, singly and as a closed-shell pair", "method": "These results are calculated by density functional theory, in the hybrid HSE06 unless a key names another functional. The film is modelled by 6 periodic cells, with no surface, which were chosen from 10 for a low energy and a wide gap. First a learned NEP potential quenched them from the melt at about 0.5 K/ps under 0.3 GPa, and the learned PET-MAD-S 1.6 annealed those. r²SCAN then aged each by keeping whichever of over 100 local disturbances lowered it, and r²SCAN+rVV10 relaxed it to zero stress. Plain r²SCAN then relaxed its atoms once more. Each site is one cell, with the deepest trap that was found in it at each charge. A pair can lie elsewhere than a single carrier, or switch several bonds, so U needn't be one trap's. A plane-wave PAW code relaxed each charge at fixed volume and spin, first in r²SCAN (500 eV) from distorted starts and from the neighbouring charges' structures, and then in HSE06 (450 eV) from the best of those, at Γ. Spin–orbit coupling and zero-point motion are left out. Charged cells have Kumagai and Oba's correction, and vertical levels that of Gake et al., both in our own code, with the film's dielectric constants from perturbation theory in r²SCAN, at Γ in one to three of its cells.", "known_error": "The cell's size and the search weren't tested for this film. In oxides and nitrides each moved a site's level in HSE06 by about 0.2 eV, which is as large as many of these depths. A pair of carriers is seldom located here, and counts as trapped even where it isn't located.", "check_against_measurements": "Only one quantity was checked in a chalcogenide glass. In As₂Se₃, HSE06's U of a trapped electron or hole averaged −0.39 eV, with a standard deviation of 0.31 over 12 values, against −0.72 for native defects from photoconductivity. That has the right sign, but misses our bar of 0.3 eV, and the measured defects needn't be these.", "definitions": "A level is the Fermi level at which two relaxed charges are equal in energy, whatever barrier lies between them. A vertical level keeps the atoms of its first charge, and has no attraction between electron and hole. Each method's edges are its own highest filled and lowest empty levels of the same cell with nothing added. They can be tail states, and they and the film's own traps can lie on the miscoordinated atoms that a fast quench leaves. U is the level at which a charge gains an electron less that at which it loses one. A carrier counts as spread if under about half of it lies in a sphere of 15 atoms' volume. So small a cell can't hold a shallow, hydrogen-like state. A state with no unpaired electron is spin-restricted. Each method has its own state of each charge, which is the lowest that it found, except that one with a spread carrier has to be 0.7 eV lower to count. Charges that weren't tried can be lower, as the film itself can trap further carriers. A bond is any contact within 0.45 Å of the covalent radii's sum that no third atom bridges at over 80°.", "charges_tried": ["+2", "+1", "0"], "sites": 6, "levels": [{"charges": "+2/+1", "above_valence_edge_in_hse06_ev": {"mean": 0.48, "standard_deviation": 0.36, "sites": 6}, "below_conduction_edge_in_hse06_ev": {"mean": 1.42, "standard_deviation": 0.42, "sites": 6}, "above_valence_edge_by_site_in_hse06_ev": [0.42, 0.66, 0.94, -0.11, 0.32, 0.66], "above_valence_edge_in_r2scan_ev": {"mean": 0.23, "standard_deviation": 0.2, "sites": 5}, "notes_on_hse06": ["At 1 of the 6 sites it lies below the valence edge, so charge +2 is at best metastable."]}, {"charges": "+1/0", "above_valence_edge_in_hse06_ev": {"mean": 0.14, "standard_deviation": 0.06, "sites": 6}, "below_conduction_edge_in_hse06_ev": {"mean": 1.77, "standard_deviation": 0.08, "sites": 6}, "above_valence_edge_by_site_in_hse06_ev": [0.22, 0.19, 0.09, 0.06, 0.15, 0.11], "above_valence_edge_in_r2scan_ev": {"mean": -0.02, "standard_deviation": 0.03, "sites": 6}}, {"charges": "+2/0", "above_valence_edge_in_hse06_ev": {"mean": 0.31, "standard_deviation": 0.19, "sites": 6}, "below_conduction_edge_in_hse06_ev": {"mean": 1.59, "standard_deviation": 0.24, "sites": 6}, "above_valence_edge_by_site_in_hse06_ev": [0.32, 0.42, 0.52, -0.02, 0.24, 0.39], "above_valence_edge_in_r2scan_ev": {"mean": 0.11, "standard_deviation": 0.09, "sites": 5}, "notes_on_hse06": ["At 1 of the 6 sites it lies below the valence edge, so charge +2 is at best metastable."]}], "vertical_levels": [{"from_charge": "+2", "to_charge": "+1", "above_valence_edge_in_hse06_ev": {"mean": 1.11, "standard_deviation": 0.39, "sites": 4}, "below_conduction_edge_in_hse06_ev": {"mean": 0.81, "standard_deviation": 0.36, "sites": 4}, "above_valence_edge_by_site_in_hse06_ev": [1.31, 1.39, null, 0.53, null, 1.21], "notes_on_hse06": ["At 2 of the 6 sites there is no value, as a carrier lay away from the defect, the orbital nearest the gap wasn't the defect's, the changed state wasn't found on it, or a calculation failed. The mean leaves such sites out."]}, {"from_charge": "+1", "to_charge": "+2", "above_valence_edge_in_hse06_ev": {"mean": -0.13, "standard_deviation": 0.14, "sites": 5}, "below_conduction_edge_in_hse06_ev": {"mean": 2.04, "standard_deviation": 0.23, "sites": 5}, "above_valence_edge_by_site_in_hse06_ev": [-0.25, -0.14, 0.1, null, -0.12, -0.25], "notes_on_hse06": ["At 4 of the 6 sites it lies within the valence band.", "At 1 of the 6 sites there is no value, as a carrier lay away from the defect, the orbital nearest the gap wasn't the defect's, the changed state wasn't found on it, or a calculation failed. The mean leaves such sites out."]}, {"from_charge": "+1", "to_charge": "0", "above_valence_edge_in_hse06_ev": {"mean": 0.68, "standard_deviation": 0.36, "sites": 6}, "below_conduction_edge_in_hse06_ev": {"mean": 1.22, "standard_deviation": 0.42, "sites": 6}, "above_valence_edge_by_site_in_hse06_ev": [0.68, 0.71, 1.34, 0.26, 0.5, 0.59]}], "u_by_charge_in_hse06_ev": {"+1": {"mean": -0.34, "standard_deviation": 0.35, "sites": 6}}, "states_in_hse06": [{"charge": "+2", "sites_by_where_its_carriers_lie": {"paired, and not located": 5, "bound": 1}, "sites_where_it_is_the_lowest_of_the_charges_tried_somewhere_in_the_gap": 5, "sites_by_unpaired_electrons": {"0": 6}, "sites_with_a_new_bond_between_anions": {"Se–Se": 3}}, {"charge": "+1", "sites_by_where_its_carriers_lie": {"bound": 6}, "sites_where_it_is_the_lowest_of_the_charges_tried_somewhere_in_the_gap": 1, "sites_by_unpaired_electrons": {"1": 6}, "sites_by_element_with_most_spin": {"As": 4, "Se": 2}, "sites_with_a_new_bond_between_anions": {"Se–Se": 1}}, {"charge": "0", "sites_where_it_is_the_lowest_of_the_charges_tried_somewhere_in_the_gap": 6, "sites_by_unpaired_electrons": {"0": 6}}], "film": {"cells": 6, "atoms_in_a_cell": {"As": 42, "Se": 63}, "atoms_of_all_its_cells_by_number_of_bonds_in_r2scan": {"As": {"3": 250, "4": 2}, "Se": {"1": 1, "2": 374, "3": 3}}, "density_in_r2scan_rvv10_g_per_cm3": 4.42, "static_dielectric_constant_in_r2scan": 13.05, "electronic_dielectric_constant_in_r2scan": 8.25, "gap_in_hse06_ev": 1.9, "gap_in_r2scan_ev": 1.39}, "run_times": ["a batch of r²SCAN relaxations, 77 runs (105 atoms): 48 to 1,523 s each on 16 vCPUs (AMD EPYC, Intel Xeon).", "a batch of HSE06 relaxations, 39 runs (105 atoms): 186 to 7,635 s each on 16 vCPUs (AMD EPYC, Intel Xeon).", "a batch of HSE06 single points, 6 runs (105 atoms): 238 to 691 s each on 16 vCPUs (AMD EPYC)."]}